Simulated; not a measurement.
{"formula": "LiGaSi2O6", "space_group": "C2/c", "property": "point defect", "of": {"defect": "Mg on Li's site"}, "method": {"name": "r²SCAN supercell at one k-point, searched from several starting structures in PBEsol, corrected for its size, and set against HSE06's band edges", "program": "VASP 6.6.1, with our DFT code for the band edges and the permittivity, and pydefect 0.10.1 for the correction"}, "notes": ["Charges from +1 to −1 were calculated, in a supercell of 80 atoms whose images lie 9.6 Å apart. There, at one mean-value k-point, away from Γ, VASP relaxed eleven defect structures with PBEsol, and then, with r²SCAN, the best at each charge that the defect held. A relaxation stops, often at its first step in the second functional, once it is predicted to gain under 4 meV more in the first or 8 meV in the second, and that gain is counted. One that runs out of steps may have up to 50 meV left. The size correction (after Kumagai and Oba) uses a static permittivity of 7.3 to 9.6 by axis.", "The remaining notes are on the crystal's structure and ground state.", "The gap in r²SCAN is typically 20 to 30% too narrow, by our tests."], "caution": "Some of these results are doubtful; see the notes after them.", "values": {"host_band_gap_eV": 6.51, "stable_charges": null, "transition_levels": [{"charges": "+1/0", "above_valence_band_eV": null, "below_conduction_band_eV": null}, {"charges": "0/-1", "above_valence_band_eV": null, "below_conduction_band_eV": null}], "formation_energy_with_fermi_level_at_valence_band_top_eV": {"+1": -3.63, "0": null, "-1": 8.47}, "formation_energy_with_fermi_level_in_mid_gap_eV": -0.37, "growth_for_these_energies": {"favours_the_defect": "most", "chemical_potentials_from_elements_at_0_K_eV": {"Mg": -2.74, "Li": -2.04}, "in_equilibrium_with": ["the phases into which the crystal would decompose, in its place", "solid LiGaSiO₄ from the Materials Project", "solid GaO from our own calculations", "solid MgSiO₃ from the Materials Project"]}, "unpaired_electrons": {"+1": 0, "0": 1, "-1": 0}}, "structure": {"cell": {"a": 9.563, "b": 8.594, "c": 5.274, "beta": 110.34}, "sites": [["Li", "4e", 0, 0.243, 0.25], ["Ga", "4e", 0, 0.5987, 0.25], ["Si", "8f", 0.2026, 0.0912, 0.7383], ["O", "8f", 0.114, 0.4159, 0.1444], ["O", "8f", 0.133, 0.2616, 0.6707], ["O", "8f", 0.1432, -0.0034, 0.4537]], "relaxed_in": "r²SCAN", "starting_structure": "a measured one from the Crystallography Open Database"}, "ground_state": {"method": "r²SCAN", "program": "our DFT code", "energy_above_hull_meV_per_atom": 13, "magnetic_order": "none"}, "notes_on_the_results": {"notes": ["The perfect crystal gains by a distortion that a defect or a carrier set off in another calculation, so it is probably unstable at 0 K, and these numbers are for the undistorted form.", "Aligned by the mean electrostatic potential, HSE06's valence-band top lies 0.85 eV below r²SCAN's, and its conduction-band bottom 0.29 eV above r²SCAN's, whose gap is 5.38 eV with the supercell's settings. Unless it is said below, a deep level stays put while those edges move, so its depth changes by that edge's shift.", "The charges' crossing (+1/−1) lies 6.05 eV above the valence-band top.", "At a charge of +1, it has 6 O at 2.10 to 2.28 Å, where Li had 4 O at 2.03 to 2.15 Å. At a charge of −1, it has 5 O at 1.92 to 2.18 Å, where Li had 4 O at 2.03 to 2.15 Å, and lies 0.3 Å off the site, and 2 O atoms have moved 0.6 to 0.7 Å off their sites. At a charge of 0 the defect has the localised electron. 52% of its orbital is on one Ga, with 35% in all on five O nearby. The Ga's 6 bonds to O, of 1.90 to 2.08 Å, lengthen by between 0.06 and 0.35 Å.", "These energies put the crystal 13 meV per atom above its competing phases of other formulas, which is within the functional's error, so it is taken as level with them, which narrows the chemical potentials' range or fixes them.", "The following capture's numbers are only for information, and aren't settled, since the energy of one of its two charges isn't. At a charge of 0 the defect can capture a hole from the valence-band top, which frees 5.66 eV. The atoms then move, by 3.1 amu^½ Å in mass-weighted distance, and give 1.98 eV to phonons, so the emission peaks at 3.68 eV. Of that relaxation, 0.44 eV is the correction for the cell's size, mostly for the ions' polarisation beyond it. The motion and its forces are only those within the cell. By the forces that set off that motion, the phonons' mean energy is 65 meV, and so the Huang–Rhys factor is 30. That makes the band 0.84 eV wide at half its height in the cold, and 0.92 eV at 300 K. The two states' parabolas cross 1.7 eV up, which is the classical barrier to capture without light. Any error in HSE06's gap passes into these energies.", "At a charge of −1 the extra electrons spread widely from each of the search's usual starting structures that settled in PBEsol, whose conduction band lies too low. So four distorted starting structures were relaxed again at a k-point where that band lies 0.66 eV higher. The lowest structure that kept those electrons localised was relaxed in r²SCAN at the usual k-point, and kept them there too.", "At a charge of 0 the electron is loosely trapped. In our tests such ones came out up to 1.1 eV deeper than in HSE06, so that charge's energy and levels aren't settled.", "These numbers aren't settled, and are only for information. The charges that came out stable are +1, 0 and −1. With the Fermi level at the valence-band top, the formation energy came out at 2.03 eV at a charge of 0. A localised carrier's energy is from an orbital of the distorted cell without it, and moves with its band edge from r²SCAN to HSE06. Counted from the valence-band top, the runs put the level (+1/0) at 5.66 eV and the level (0/−1) at 6.45 eV.", "O₂ is taken as no richer than at 1000 K and 1 bar, and all else is at 0 K. With the Fermi level less than 3.63 eV above the valence-band top its energy is below zero, so it would form until it had pushed the Fermi level back.", "Only the nearest neighbours are listed, so longer bonds may be left out. HSE06 often makes so wide a gap too narrow, by a few tenths of an eV or, in the widest, by over 2 eV, so levels may lie further from one edge or both than is given, and one just inside the true gap may be missed. The edges' error also passes into the formation energies of charged states, and of those with a shallow or localised carrier.", "Another form of this crystal is 1 meV per atom lower, so this one may be unstable to a distortion that this supercell can't hold."], "on_the_method": {"known_error": "Twenty donors' levels were 0.15 eV from measured ones on average, but the seven deeper than 0.1 eV were 0.4 off and the worst 1.4; formation energies were 0.5 eV off for Schottky and Frenkel pairs, nearly all in halides, and a like calculation of neutral oxygen vacancies was 0.8 eV off."}}, "run_times": {"this_property": ["Our DFT code, r²SCAN single point (20 atoms, 48 k-points): 9 s on 4 vCPUs (AMD EPYC).", "Our DFT code, HSE06 single point with band energies (20 atoms, 30 k-points, bands at 1 k-point): 46 s on 16 vCPUs (AMD EPYC).", "Our DFT code, r²SCAN single point with band energies (20 atoms, 96 k-points, bands at 4 k-points): 13 s on 4 vCPUs (AMD EPYC).", "Our DFT code, r²SCAN DFPT Γ-point phonons, permittivity and Born charges with their ground state (20 atoms, 48 k-points, further k-points of its own for the field's response): 27 s on 16 vCPUs (AMD EPYC).", "pydefect, finite-size charge corrections, 14 runs: 2 to 3 s each on 4 vCPUs (AMD EPYC), summing to 31 s.", "Its runs, timed or not, include those on the perfect crystal, and any on an element, but not those behind its hull of competing phases."]}}